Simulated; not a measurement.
{"material": "amorphous SiO₂/largely crystalline HfO₂ with an oxide layer of 50% Ti and 50% U", "family": "dipole layers between amorphous silica and largely crystalline hafnia", "design": {"dopant": "U", "codopant": "Ti", "share": 50}, "added_cations_1e14_per_cm2": {"Ti": 3.63, "U": 3.63}, "method": "Learned potentials made this structure. NEP89 quenched the two films, and PET-MAD relaxed them, and then, with every mass set to 25 u, melted the middle of the stack at 5000 K, held it at 3200 K for 4.5 ps, cooled it to 1400 K in 9 ps and then to 100 K, and relaxed it. r²SCAN at 500 eV (PAW, Γ point, dipole correction) then relaxed it for up to 12 steps, towards 0.12 eV/Å. Atoms tagged 0 stayed where the potentials put them, and those tagged 2 moved as one body. The undoped stacks' and crystalline oxides' values were calculated beforehand in the DFT code, with the same PAW files. A threshold shift is the vacuum step of a blank, which is the same stack with a layer of HfO₂, less this stack's.", "check_against_measurements": "This method missed its check: for six elements, differences between mean shifts were 0.32 V off, where 0.25 was allowed and predicting no change gives 0.44. That supports a large change's direction, and not its size. The other quantities are unchecked. Measured with Ti alone, in other stacks: about +0.25 V for 1 nm of its oxide (Maeng et al., Applied Physics Letters 96, 082905, 2010). No measured shift was compared for U.", "limits": "There is no silicon channel, gate metal or fixed charge, and the layer was put at the interface by hand. The potentials have no explicit long-range electrostatics. PET-MAD's energies favour large dipoles more than r²SCAN's do, so it probably exaggerates differences between layers. The slab's free faces can set its gap. The melt's height is fixed by an assumed volume for each oxide, which the added thickness mostly repeats.", "note": "This is one small glass. Its step scatters from glass to glass by 0.6 to 1.2 V, depending on the layer, so only the mean of many is a prediction. A state's shares are as the DFT code divides it among the atoms, and another division would give other shares.", "zero_of_the_shifts": "The blank only adds HfO₂ to HfO₂, which should shift nothing, yet its vacuum step lies 0.26 ± 0.05 V from that of the stack with no layer, for an unknown cause. So the zero of these shifts is unsure by about that much, and those from the blank were mostly more negative than the measured ones. This layer's mean shift is negative from the blank and positive from the stack with no layer, so the calculation doesn't show which way it moves a threshold.", "threshold_shift_of_all_cells_V": {"mean": -0.193, "standard_error": 0.068, "cells": 116, "mean_from_the_stack_with_no_layer": 0.072}, "r2SCAN": {"vacuum_step_hafnia_less_silica_eV": -2.997, "slab_gap_eV": 0.977, "highest_filled_state_shares": {"Si": 0.04, "O": 0.94, "Hf": 0.0, "Ti": 0.01, "U": 0.0}, "lowest_empty_state_shares": {"Si": 0.0, "O": 0.09, "Hf": 0.0, "Ti": 0.0, "U": 0.91}, "threshold_shift_V": 1.391, "largest_force_left_eV_per_angstrom": 0.217, "dopants": {"Ti": {"effective_coordination_number": 4.75, "oxygen_bond_angstrom": 1.896, "share_of_its_oxygens_on_Si": 0.26, "share_of_its_oxygens_on_Hf": 0.74}, "U": {"effective_coordination_number": 5.12, "oxygen_bond_angstrom": 2.046, "share_of_its_oxygens_on_Si": 0.3, "share_of_its_oxygens_on_Hf": 0.55}}, "Si_O_Si_bridges": 43, "oxygens_on_one_Si": 11, "O_O_bonds": 0}, "structure_from_the_learned_potentials": {"cell_angstrom": [10.5, 10.5, 30.0], "elements": "Si Si O O Si O O Si O Si Si Si O O O O Si Si O O O O Si O O O O O Si O Si O O O O O Si O Si O Si O O O O O O O O O Si O Si Si Si Si O Si O O O O O Si Si O O O O O O Si O Hf O Hf O O O O O O O O O Hf O Hf Hf O O O O O O Hf Hf O Hf Hf O O O O O O Hf Hf O Hf Hf Hf O O Hf O Hf O O Hf O Hf O O Hf Hf O Hf O O O O O O Hf O O O O Hf O Hf O O O O O Ti O O O O O Ti O O U O O U O O O Ti U O Ti O O U O O", "tags": "0110000100011010001011010101101001010110101110000001011100011110110101012221211111212112122112121111211222211121222122222222121122211122112211111111111111111111111111111111", "positions_angstrom": [[4.136, 7.156, 6.471], [8.125, 10.462, 12.737], [5.518, 2.487, 10.38], [8.192, 3.64, 8.789], [0.783, 10.255, 6.123], [3.46, 0.611, 9.155], [5.888, 6.121, 8.689], [3.771, 8.429, 11.758], [10.328, 5.417, 8.067], [1.398, 2.364, 6.616], [1.23, 7.497, 6.042], [1.094, 7.705, 15.756], [0.242, 8.502, 11.538], [1.045, 3.868, 6.192], [3.047, 3.465, 13.475], [9.166, 0.664, 8.988], [3.33, 0.616, 7.547], [4.938, 7.411, 9.086], [10.405, 6.697, 15.274], [4.761, 0.127, 7.008], [5.603, 3.156, 12.924], [8.419, 7.25, 11.748], [5.347, 4.935, 7.667], [3.346, 9.882, 11.25], [4.253, 4.158, 8.576], [4.044, 1.99, 16.244], [7.31, 9.97, 7.224], [2.896, 2.504, 10.435], [9.248, 8.386, 10.904], [4.71, 5.647, 6.351], [8.851, 3.631, 10.247], [0.608, 2.029, 7.997], [0.932, 1.259, 5.487], [1.092, 0.438, 10.041], [3.703, 7.352, 8.029], [4.175, 4.576, 11.235], [5.804, 9.42, 7.292], [2.005, 1.168, 12.212], [9.152, 5.864, 12.076], [8.168, 1.87, 6.842], [0.04, 1.418, 9.378], [9.794, 10.191, 6.719], [9.527, 0.312, 13.505], [7.04, 1.077, 12.265], [2.526, 7.47, 12.258], [0.265, 6.257, 5.598], [1.03, 7.616, 7.671], [5.348, 8.243, 6.224], [2.071, 10.156, 7.141], [5.714, 8.797, 8.796], [7.937, 3.423, 7.215], [10.112, 2.636, 10.351], [8.584, 0.428, 7.466], [2.617, 0.785, 10.602], [4.178, 3.407, 10.06], [1.115, 7.143, 11.614], [6.418, 3.913, 7.039], [10.377, 4.962, 6.505], [2.784, 7.264, 5.614], [4.497, 7.51, 10.623], [1.238, 6.525, 10.105], [9.312, 5.111, 10.664], [7.752, 3.325, 11.364], [0.256, 6.779, 8.836], [4.336, 4.18, 12.802], [8.449, 9.72, 11.303], [2.973, 2.084, 6.918], [9.52, 7.765, 9.395], [0.846, 8.879, 5.271], [7.267, 9.651, 13.881], [8.918, 4.305, 6.26], [6.453, 2.463, 11.72], [3.495, 0.367, 24.664], [10.114, 7.364, 23.201], [5.981, 2.115, 22.901], [8.623, 5.585, 20.554], [5.978, 5.614, 22.908], [7.318, 7.52, 20.54], [4.552, 0.352, 21.007], [8.929, 8.776, 16.051], [8.508, 0.752, 15.821], [2.064, 0.428, 20.749], [0.729, 9.113, 22.909], [7.1, 5.38, 19.143], [0.727, 5.615, 22.914], [5.884, 7.167, 19.205], [1.75, 1.985, 18.773], [2.202, 2.116, 24.293], [8.546, 9.142, 20.676], [8.743, 3.864, 24.67], [8.704, 2.12, 22.705], [2.1, 3.948, 20.621], [9.842, 0.401, 21.065], [3.457, 2.122, 22.709], [4.879, 9.123, 19.099], [10.114, 3.865, 23.198], [0.577, 0.36, 19.207], [1.142, 1.524, 14.961], [1.19, 2.497, 16.84], [8.528, 2.179, 20.621], [5.979, 9.114, 22.906], [9.38, 1.652, 18.886], [9.711, 3.875, 20.957], [3.455, 9.113, 22.712], [3.492, 3.864, 24.667], [8.701, 5.614, 22.713], [2.2, 5.613, 24.298], [3.03, 2.213, 20.486], [7.286, 0.225, 20.516], [5.737, 0.584, 19.288], [2.2, 9.113, 24.296], [8.081, 2.041, 17.267], [8.743, 0.367, 24.66], [8.742, 7.364, 24.671], [7.449, 9.113, 24.294], [9.893, 7.391, 21.067], [10.117, 0.365, 23.192], [6.302, 3.863, 24.719], [3.452, 5.614, 22.711], [7.451, 2.116, 24.29], [3.492, 7.364, 24.666], [4.867, 0.365, 23.195], [6.304, 0.366, 24.719], [1.052, 3.863, 24.725], [3.251, 5.507, 20.654], [7.449, 5.613, 24.296], [9.754, 3.046, 16.643], [9.046, 6.932, 17.042], [1.054, 0.366, 24.719], [1.052, 7.367, 24.729], [6.301, 7.365, 24.722], [7.027, 2.412, 19.162], [1.988, 7.026, 20.29], [2.689, 3.96, 17.249], [4.864, 3.864, 23.194], [8.703, 9.111, 22.711], [8.518, 5.301, 16.122], [4.543, 7.378, 21.003], [0.729, 2.116, 22.906], [4.864, 7.362, 23.195], [9.751, 9.1, 19.091], [3.325, 9.171, 20.526], [4.586, 2.322, 19.108], [0.453, 0.527, 17.101], [1.799, 9.148, 19.114], [0.87, 9.158, 15.104], [7.227, 3.903, 21.096], [5.976, 3.926, 19.778], [2.621, 7.26, 15.408], [9.675, 6.232, 18.86], [6.538, 7.329, 14.964], [4.655, 5.444, 19.174], [1.104, 4.177, 15.414], [0.562, 7.655, 19.305], [6.763, 0.316, 17.579], [7.154, 7.754, 17.652], [4.522, 3.735, 16.554], [4.856, 5.687, 16.517], [4.61, 5.447, 13.774], [4.627, 7.231, 14.866], [0.228, 6.115, 12.543], [6.519, 3.259, 16.66], [8.452, 5.155, 13.352], [1.578, 2.389, 13.341], [9.865, 4.553, 14.748], [0.676, 7.553, 17.36], [10.307, 0.134, 15.246], [10.492, 3.381, 13.204], [5.095, 9.161, 15.886], [7.05, 9.346, 15.912], [4.632, 3.847, 21.128], [4.644, 8.411, 13.136]]}, "structure_after_r2SCAN": {"cell_angstrom": [10.5, 10.5, 30.0], "elements": "Si Si O O Si O O Si O Si Si Si O O O O Si Si O O O O Si O O O O O Si O Si O O O O O Si O Si O Si O O O O O O O O O Si O Si Si Si Si O Si O O O O O Si Si O O O O O O Si O Hf O Hf O O O O O O O O O Hf O Hf Hf O O O O O O Hf Hf O Hf Hf O O O O O O Hf Hf O Hf Hf Hf O O Hf O Hf O O Hf O Hf O O Hf Hf O Hf O O O O O O Hf O O O O Hf O Hf O O O O O Ti O O O O O Ti O O U O O U O O O Ti U O Ti O O U O O", "tags": "0110000100011010001011010101101001010110101110000001011100011110110101012221211111212112122112121111211222211121222122222222121122211122112211111111111111111111111111111111", "positions_angstrom": [[4.136, 7.156, 6.471], [8.165, 10.527, 12.65], [5.524, 2.493, 10.356], [8.192, 3.64, 8.789], [0.783, 10.255, 6.123], [3.46, 0.611, 9.155], [5.888, 6.121, 8.689], [3.782, 8.433, 11.729], [10.328, 5.417, 8.067], [1.398, 2.364, 6.616], [1.23, 7.497, 6.042], [1.234, 7.834, 15.708], [0.243, 8.513, 11.536], [1.045, 3.868, 6.192], [3.07, 3.522, 13.408], [9.166, 0.664, 8.988], [3.33, 0.616, 7.547], [4.938, 7.411, 9.086], [10.539, 6.798, 15.267], [4.761, 0.127, 7.008], [5.632, 3.177, 12.907], [8.436, 7.264, 11.755], [5.347, 4.935, 7.667], [3.368, 9.883, 11.245], [4.253, 4.158, 8.576], [3.451, 2.369, 16.257], [7.31, 9.97, 7.224], [2.898, 2.512, 10.436], [9.257, 8.387, 10.884], [4.71, 5.647, 6.351], [8.87, 3.668, 10.232], [0.608, 2.029, 7.997], [0.932, 1.259, 5.487], [1.084, 0.445, 10.049], [3.703, 7.352, 8.029], [4.208, 4.59, 11.206], [5.804, 9.42, 7.292], [2.039, 1.138, 12.196], [9.179, 5.882, 12.072], [8.168, 1.87, 6.842], [0.035, 1.423, 9.371], [9.794, 10.191, 6.719], [9.573, 0.35, 13.434], [7.135, 1.167, 12.178], [2.54, 7.498, 12.27], [0.265, 6.257, 5.598], [1.03, 7.616, 7.671], [5.348, 8.243, 6.224], [2.071, 10.156, 7.141], [5.714, 8.797, 8.796], [7.937, 3.423, 7.215], [10.101, 2.635, 10.363], [8.584, 0.428, 7.466], [2.622, 0.781, 10.576], [4.18, 3.41, 10.043], [1.134, 7.166, 11.608], [6.418, 3.913, 7.039], [10.377, 4.962, 6.505], [2.784, 7.264, 5.614], [4.506, 7.494, 10.627], [1.25, 6.542, 10.108], [9.376, 5.132, 10.667], [7.734, 3.459, 11.343], [0.256, 6.779, 8.836], [4.384, 4.216, 12.771], [8.456, 9.728, 11.261], [2.973, 2.084, 6.918], [9.519, 7.758, 9.391], [0.846, 8.879, 5.271], [7.279, 9.795, 13.822], [8.918, 4.305, 6.26], [6.477, 2.532, 11.672], [3.564, 0.689, 24.573], [10.184, 7.687, 23.109], [6.05, 2.438, 22.809], [8.736, 5.906, 20.482], [6.048, 5.937, 22.816], [7.394, 7.85, 20.452], [4.622, 0.705, 20.906], [9.049, 8.928, 15.934], [8.552, 0.853, 15.767], [2.146, 0.721, 20.674], [0.799, 9.436, 22.817], [7.206, 5.686, 19.11], [0.796, 5.938, 22.822], [5.97, 7.47, 19.116], [1.812, 2.28, 18.7], [2.271, 2.438, 24.201], [8.624, 9.451, 20.589], [8.812, 4.186, 24.578], [8.773, 2.443, 22.613], [2.192, 4.244, 20.565], [9.917, 0.735, 20.963], [3.526, 2.444, 22.617], [4.976, 9.433, 19.041], [10.184, 4.187, 23.106], [0.663, 0.634, 19.116], [1.169, 1.563, 14.825], [1.414, 2.561, 16.681], [8.637, 2.483, 20.512], [6.049, 9.436, 22.814], [9.428, 1.91, 18.736], [9.801, 4.179, 20.848], [3.524, 9.435, 22.62], [3.562, 4.187, 24.575], [8.77, 5.936, 22.621], [2.27, 5.936, 24.206], [3.102, 2.506, 20.397], [7.373, 0.544, 20.42], [5.825, 0.892, 19.205], [2.27, 9.436, 24.204], [8.151, 2.227, 17.141], [8.812, 0.69, 24.568], [8.811, 7.687, 24.579], [7.519, 9.436, 24.202], [9.971, 7.709, 20.989], [10.187, 0.688, 23.1], [6.371, 4.186, 24.627], [3.521, 5.936, 22.619], [7.521, 2.438, 24.198], [3.561, 7.686, 24.574], [4.937, 0.688, 23.103], [6.374, 0.689, 24.627], [1.121, 4.186, 24.633], [3.335, 5.804, 20.554], [7.519, 5.936, 24.204], [9.801, 3.078, 16.323], [9.162, 7.099, 16.966], [1.124, 0.688, 24.627], [1.121, 7.689, 24.637], [6.371, 7.688, 24.63], [7.119, 2.742, 19.069], [2.075, 7.319, 20.226], [2.827, 4.517, 17.417], [4.933, 4.187, 23.102], [8.773, 9.433, 22.619], [8.663, 5.398, 16.201], [4.628, 7.668, 20.907], [0.799, 2.439, 22.814], [4.934, 7.685, 23.103], [9.84, 9.387, 19.018], [3.412, 9.476, 20.439], [4.645, 2.645, 18.948], [0.575, 0.704, 17.042], [1.893, 9.432, 19.05], [0.99, 9.275, 15.038], [7.328, 4.196, 21.072], [6.117, 4.244, 19.755], [2.74, 7.356, 15.416], [9.788, 6.498, 18.813], [6.73, 7.503, 14.978], [4.767, 5.717, 19.065], [1.275, 4.29, 15.428], [0.653, 7.943, 19.225], [6.812, 0.569, 17.506], [7.302, 8.004, 17.62], [4.481, 3.983, 16.826], [4.984, 6.049, 16.41], [4.68, 5.504, 13.719], [4.769, 7.293, 14.794], [0.251, 6.147, 12.56], [6.314, 3.349, 16.582], [8.524, 5.197, 13.394], [1.634, 2.431, 13.23], [10.006, 4.666, 14.733], [0.792, 7.774, 17.315], [10.364, 0.214, 15.131], [10.542, 3.466, 13.204], [5.2, 9.261, 15.816], [7.142, 9.495, 15.855], [4.714, 4.142, 21.034], [4.717, 8.423, 13.092]]}, "run_times": ["melt and quench of 2 cells with the learned potential PET-MAD, 64 runs (172 atoms): 2,239 to 7,518 s each on 4 vCPUs (AMD EPYC, Intel Xeon).", "r²SCAN relaxation, 127 runs (172 atoms): 419 to 7,161 s each on 16 vCPUs (AMD EPYC, Intel Xeon).", "HSE06 single point, 3 runs (172 atoms): 728 to 854 s each on 16 vCPUs (AMD EPYC)."]}